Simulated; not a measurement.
{"step": "TaCp(CO)* → Ta(Cp)* + CO*", "abbreviations": {"Cp": "cyclopentadienyl, C5H5"}, "face": "TaSi₂(10-12)", "about": "Part of a network of reactions for the thermal atomic layer deposition of TaSi2 on itself. The slab was cut from the crystal at rev-vdW-DF2's lattice (a = 4.800, c = 6.586 Å), and is 7.6 Å thick, with its lowest 52% of atoms held and Si outermost. In rev-vdW-DF2 it had the lowest surface energy of 24 endings of 6 low-index faces that aren't polar, each in its smallest cell, at chemical potentials midway between those of the film's equilibria with its two neighbouring solids. In rev-vdW-DF2's tests of this slab with Cl, CO and an adatom, a finer k-mesh than the energies' moved an energy of adsorption by up to 0.009 eV (0.6%), a wider cell (where the site was the same) by 0.01 eV (0.7%), and more held layers by 0.06 eV (3.8%), where the percentages are of those energies' mean size.", "method": "Plane-wave PAW DFT in our DFT code. rev-vdW-DF2 made the structures and vibrations, from starts that learned potentials proposed, and r²SCAN+rVV10, optB88-vdW and RPBE are single points on those structures. optB88-vdW is close kin to rev-vdW-DF2, so their agreement shows little, and RPBE has no dispersion, so it binds large fragments too weakly. A star marks what is adsorbed. Each fragment is alone in its cell on a clean face, where a film that grows is crowded and rough. Energies are electronic, with no zero-point energy unless they say so. The slab is Ta27Si60, with its lowest 45 atoms held, in a cell of 1.53 nm² by 25 Å, with a dipole correction. Its k-mesh is 2×2 shifted for structures and 3×3 shifted for energies, which are extrapolated from a Gaussian smearing of 0.2 eV. Each energy had a search for lower electronic states. rev-vdW-DF2's also tested for a magnet, and the other methods have spin only where it found one. Wavenumbers are with the slab held still, so by the reduced mass the stretch of a bond to one of its atoms is too low, by up to about half where that atom is much the lighter. Reactants and products are each at their lowest found, and apart, from runs that aren't among those timed here. Atoms count as bonded within 1.22 times the sum of their covalent radii plus 0.1 Å, and hollows of different stacking aren't told apart.", "search": "The learned potential PET-MAD began 18 scans and 40 guesses with the bonds half made, and refined the lowest, which it also tried at 24 other places. Another learned potential climbed from 32 copies of the lowest tops. DFT tried 3 of the lowest paths, and a lower one may exist. Moves between sites and conformers are taken to be faster than the step. One calculator jumped between all these structures, which is the likely cause of any warning on its trajectory's energy.", "known_errors": ["Against 15 barriers of small molecules on Ru, Rh, Ir and NiAl, derived from measurements (three are those of functionals that match molecular beams, one of them RPBE), the mean absolute error was 0.41 eV (46% of the mean size) in rev-vdW-DF2, 0.50 (55%) in r²SCAN+rVV10, 0.35 (39%) in optB88-vdW and 0.16 (18%) in RPBE. On average rev-vdW-DF2 put the 7 from the gas 0.56 eV (77%) too low, the 5 splittings on the surface 0.29 eV (31%) too low and the 3 recombinations 0.28 eV (22%) too high. In rev-vdW-DF2, 29 differences between them of over 0.2 eV (0.87 on average) were 58% off, and 86% had the right sign. So rev-vdW-DF2 missed our pass mark (0.2 eV and 25%, with differences under 50% off and 85% right in sign). RPBE met it. Trends between faces are barely tested. No measured case had a halogen, a precursor or a large ligand, or was on Mo or a silicide.", "In all 26 whole reactions that were checked against tabulated enthalpies (of metal halides, carbonyls and RuO₄), all four methods put the way from the gaseous precursor to the film too far uphill, by a mean 1.6 to 1.9 eV a molecule (47% to 57% of the mean size). Their spread doesn't show this error, and how it's shared among the steps is unknown.", "A random 162 steps were searched again on PET-MAD alone, about three times as hard and from another seed. In rev-vdW-DF2 its top was over 0.1 eV lower (about 14% of a typical barrier) in 24, and that much higher in 11. Only 10 of the lower ones were converged saddles that lead to the products, and those were at most 0.5 eV lower.", "As a test of the program alone, VASP made r²SCAN+rVV10 single points on the same structures for 1099 steps of smaller fragments without spin. Its barriers differed from our DFT code's by a mean 0.004 eV (0.6% of their mean size), and by at most 0.03."], "outcome": "The top is a saddle that was converged on DFT's forces, with a negative curvature along its mode. DFT relaxations from its two sides gave the structures before and after it. Those could stop at 0.05 eV/Å, so either may be a shelf and no true minimum.", "top_above_the_reactants_eV": {"rev-vdW-DF2": 0.5, "r²SCAN+rVV10": 0.55, "optB88-vdW": 0.6, "RPBE": 0.03, "range": "0.57 eV, 136% of their mean size (0.10 eV without RPBE)"}, "reaction_energy_eV": {"rev-vdW-DF2": -0.09, "r²SCAN+rVV10": -0.12, "optB88-vdW": 0.01, "RPBE": -0.78, "range": "0.79 eV, 316% of their mean size (0.13 eV without RPBE)", "signs": "too near zero to tell"}, "rates": {"about": "By transition-state theory, at kT/h over the highest in free energy of the top and the two sides, with no tunnelling, diffusion or count of equivalent paths. Where two fragments meet, a constant is per site, and is to be multiplied by both coverages. The adsorbate's atoms vibrate harmonically on a rigid slab, with imaginary modes and those under 50 cm⁻¹ raised to that, which understates the entropy of what is loosely bound.", "°C": [200, 300, 400], "forward": {"rev-vdW-DF2_zero_point_change_to_the_top_eV": -0.02, "rev-vdW-DF2_prefactor_over_the_top_at_300_°C_per_s": "2.7e+13", "log10_rate_constant_per_s": {"rev-vdW-DF2": [8.3, 9.2, 9.9], "r²SCAN+rVV10": [7.7, 8.8, 9.5], "optB88-vdW": [7.2, 8.4, 9.2], "RPBE": [13.0, 13.1, 13.1], "range": [5.8, 4.7, 3.9], "range_without_RPBE": [1.1, 0.8, 0.7]}}, "backward": {"rev-vdW-DF2_zero_point_change_to_the_top_eV": -0.02, "rev-vdW-DF2_prefactor_over_the_top_at_300_°C_per_s": "7.0e+11", "log10_rate_constant_per_s": {"rev-vdW-DF2": [5.8, 6.8, 7.6], "r²SCAN+rVV10": [4.9, 6.1, 7.0], "optB88-vdW": [5.8, 6.9, 7.6], "RPBE": [3.2, 4.7, 5.7], "range": [2.6, 2.2, 1.9], "range_without_RPBE": [0.9, 0.8, 0.6]}}}, "in_rev-vdW-DF2": {"apart": {"TaCp(CO)*": "Ta to 3 Si and 2 Ta; C to 1 Si and 2 Ta; O to 1 Ta", "Ta(Cp)*": "Ta to 5 Si and 2 Ta", "CO*": "C to 1 Ta"}, "along_the_path": {"before": {"eV_against_the_top_on_the_structures_mesh": -0.03, "parting_Ta1–C12_Å": 2.1, "bonded": "Ta to 4 Si and 2 Ta; C to 1 Si and 1 Ta"}, "top": {"eV_against_the_top_on_the_structures_mesh": 0.0, "parting_Ta1–C12_Å": 2.34, "bonded": "Ta to 5 Si and 2 Ta; C to 1 Si and 1 Ta"}, "after": {"eV_against_the_top_on_the_structures_mesh": -0.54, "parting_Ta1–C12_Å": 3.52, "bonded": "Ta to 5 Si and 2 Ta; C to 1 Ta"}}, "at_the_top": {"bonds_to_the_slab_Å": {"Ta1–Si(s)": [2.6, 2.64, 2.64, 2.76, 3.21], "Ta1–Ta(s)": [3.1, 3.47], "C12–Ta(s)": [2.17], "C12–Si(s)": [2.22]}, "own_bonds_Å": {"Ta1–C2": 2.43, "Ta1–C4": 2.41, "C2–C4": 1.43, "Ta1–C6": 2.4, "C4–C6": 1.43, "Ta1–C8": 2.38, "C6–C8": 1.42, "Ta1–C10": 2.4, "C2–C10": 1.42, "C8–C10": 1.43, "Ta1–C12": 2.34, "C12–O13": 1.21}, "bader_charge_e": 0.03, "bader_charges_e": {"Ta1": 1.28, "C2": -0.15, "C4": -0.16, "C6": -0.15, "C8": -0.14, "C10": -0.13, "C12": 0.19, "O13": -1.08}, "work_function_eV": {"clean": 4.94, "with_it": 4.49}, "d_band_centre_of_the_bonded_atoms_when_clean_eV": 0.62, "largest_move_of_a_slab_atom_Å": 0.26, "wavenumbers_cm-1": "153i 58 63 73 99 127 136 162 228 300 318 327 380 401 592 595 807 815 823 826 830 889 903 991 1002 1047 1051 1108 1243 1345 1353 1407 1418 1582 3126 3139 3147 3154 3162", "structure_Å": "Ta1 0.00 0.00 1.03; C2 -0.74 -1.29 2.95; H3 -1.63 -1.91 2.89; C4 0.59 -1.70 2.63; H5 0.90 -2.70 2.35; C6 1.45 -0.59 2.85; H7 2.54 -0.59 2.75; C8 0.65 0.51 3.27; H9 0.99 1.52 3.49; C10 -0.71 0.08 3.32; H11 -1.56 0.70 3.59; C12 -0.47 2.28 1.24; O13 -0.79 2.90 2.23; Si(s) -0.35 -0.04 -1.58; Ta(s) 0.42 2.52 -0.73; Ta(s) -2.78 -1.06 -0.75; Si(s) 1.49 -1.62 -0.64; Si(s) 2.24 0.73 -0.07; Si(s) -1.08 -2.81 -0.07; Si(s) -2.09 1.30 0.08"}}, "doubts": ["Some of these results are doubtful; see the notes after them."], "notes_on_the_results": {"doubts": ["TaCp(CO)* moves an atom of the slab by 0.97 Å, so it doesn't simply lie on the face as that was cut."]}, "run_times": ["a search for a fragment's poses with the learned potential PET-MAD (100 atoms): 949 s on 16 vCPUs (Intel Xeon).", "a search for a step's saddles with the learned potential PET-MAD (100 atoms): 1,794 s on 16 vCPUs (Intel Xeon).", "rev-vdW-DF2 search for a saddle and its ends in our DFT code, with the learned potential PET-MAD choosing the steps, 2 runs (100 atoms): 1,535 to 2,076 s each on 16 vCPUs (Intel Xeon).", "rev-vdW-DF2 relaxation of a slab in our DFT code (87 atoms): 36 s on 16 vCPUs (AMD EPYC).", "rev-vdW-DF2 single point on a slab in our DFT code, with a search for lower electronic states, 3 runs (87 to 100 atoms): 24 to 475 s each on 16 vCPUs (AMD EPYC).", "r²SCAN+rVV10 single point on a slab in our DFT code, with a search for lower electronic states, 2 runs (87 to 100 atoms): 135 to 223 s each on 16 vCPUs (AMD EPYC).", "optB88-vdW single point on a slab in our DFT code, with a search for lower electronic states, 2 runs (87 to 100 atoms): 43 to 194 s each on 16 vCPUs (AMD EPYC, Intel Xeon).", "RPBE single point on a slab in our DFT code, with a search for lower electronic states, 2 runs (87 to 100 atoms): 48 to 88 s each on 16 vCPUs (AMD EPYC, Intel Xeon).", "searches for saddles and their ends with a learned potential, and not DFT (100 atoms): 31 s on one shared H100.", "rev-vdW-DF2 force constants of an adsorbate by finite differences in our DFT code, 3 runs (100 atoms): 564 to 656 s each on 16 vCPUs (AMD EPYC, Intel Xeon)."]}